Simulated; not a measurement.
{"formula": "Li3Sr2NbN4", "space_group": "Pnnm", "property": "orbital make-up of the electronic states", "method": {"name": "r²SCAN, with Löwdin's projections of the states", "program": "our DFT code", "known_error": "In our tests on 61 crystals, our DFT code and VASP agreed within 0.05 eV on a centre and 1 point on a share nine times in ten, but another choice of orbitals often changes a share by 10 to 60% of itself, and typically moves a centre by 0.1 eV, or by 0.3 for an early metal's d and 0.7 for a metal's p."}, "notes": ["Our DFT code projects the states on free atoms' orbitals, made orthogonal by Löwdin's method, and our own script averages over energy, so counts and shares are approximate.", "A shell's centre is the mean energy of the middle 80% of its filled states, over all its element's atoms, and its marks are the means around their 10% and 90% points. Its count includes its share of the bonds, so a formally empty shell has one too.", "What a shell has below the lowest energy that is counted, as in the 2s bands of N, O and F, is left out, so its count can be short.", "Energies are from the valence-band top, and states are counted down to −12 eV. A shell may have gaps between its marks, so its centre is a mean and needn't be a level. Weight in a distant band can pull a mark far out, and the centre too.", "The shares of the highest filled and the lowest empty state are means over any states that are degenerate with them. Those within 0.3 eV can differ, since a flatter band nearby can outweigh that state.", "The rest of the states lies in shells that aren't named, such as most elements' outer s, or in no orbital, as between the atoms. Most metals' empty p shells aren't projected on, so their neighbours' counts and shares take in part of that weight.", "The empty d shell of Sr is projected on for the shares, and not for the counts.", "The d shell of Sr is wide enough to take in part of the neighbours' states, so its weight in the filled states can be too high.", "The remaining notes are on the crystal's structure and ground state.", "The gap in r²SCAN is typically 20 to 30% too narrow, by our tests."], "structure": {"cell": {"a": 8.688, "b": 8.96, "c": 6.982}, "sites": [["Li", "4g", 0.2036, 0.4208, 0], ["Li", "8h", 0.0198, 0.3658, 0.2397], ["Sr", "4e", 0, 0, 0.2602], ["Sr", "4g", 0.2403, 0.7518, 0], ["Nb", "4g", 0.2864, 0.1368, 0], ["N", "4g", 0.0743, 0.2211, 0], ["N", "4g", 0.4538, 0.2822, 0], ["N", "8h", 0.1975, 0.5189, 0.2649]], "relaxed_in": "r²SCAN", "starting_structure": "a calculated one from the Materials Project"}, "values": {"filled_shells": {"Nb 4d": {"electrons_per_atom": 3.2, "centre_eV": -2.51, "lower_mark_eV": -3.0, "upper_mark_eV": -1.7}, "N 2p": {"electrons_per_atom": 4.5, "centre_eV": -1.5, "lower_mark_eV": -2.8, "upper_mark_eV": -0.4}}, "shares_within_0.3_eV_of_the_valence_band_top_percent": {"N 2p": 90, "Sr 4d": 5, "Nb 4d": 1, "the rest": 4}, "shares_within_0.3_eV_of_the_conduction_band_bottom_percent": {"Sr 4d": 61, "Nb 4d": 15, "N 2p": 13, "the rest": 10}, "shares_of_the_highest_filled_state_percent": {"N 2p": 95, "Sr 4d": 1, "Nb 4d": 1, "the rest": 4}, "shares_of_the_lowest_empty_state_percent": {"Sr 4d": 66, "Nb 4d": 15, "N 2p": 10, "the rest": 9}}, "ground_state": {"method": "r²SCAN", "program": "our DFT code", "energy_above_hull_meV_per_atom": 0, "magnetic_order": "none"}, "run_times": {"this_property": ["Our DFT code, r²SCAN single point with density of states, 2 runs (40 atoms, 36 k-points, 392-point k-mesh for the density of states): 72 to 73 s each on 16 vCPUs (AMD EPYC).", "Of these, the runs added for the analysis of the shells (methods run: r²SCAN) used 19 vCPU-minutes.", "Of these, the runs added for the analysis of the band edges (methods run: r²SCAN) used 19 vCPU-minutes.", "A calculation may also rest on runs that weren't added for it."]}}